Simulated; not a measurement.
{"formula": "Cu2CdSiS4", "space_group": "Pmn2_1", "property": "point defect", "of": {"defect": "Cd vacancy"}, "method": {"name": "r²SCAN supercell at one k-point, searched from several starting structures in PBEsol, corrected for its size, and set against HSE06's band edges", "program": "VASP 6.6.1, with our DFT code for the band edges and the permittivity, and pydefect 0.10.1 for the correction", "known_error": "This sort of defect wasn't checked systematically, but donors' levels deeper than 0.1 eV were 0.4 eV from measured ones on average, and anion vacancies' 0.6 eV; formation energies were 0.5 eV off for Schottky and Frenkel pairs, nearly all in halides, and a like calculation of neutral oxygen vacancies was 0.8 eV off."}, "notes": ["Charges from +2 to −2 were calculated, in a supercell of 64 atoms whose images lie 11.8 Å apart. There, at one mean-value k-point, away from Γ, VASP relaxed 27 defect structures with PBEsol, and then, with r²SCAN, the best at each charge that the defect held. A relaxation stops, often at its first step in the second functional, once it is predicted to gain under 4 meV more in the first or 8 meV in the second, and that gain is counted. One that runs out of steps may have up to 50 meV left. The size correction (after Kumagai and Oba) uses a static permittivity of 8.5 to 9.7 by axis.", "At a charge of 0 or above, the vacancy's holes can bond the anions around it in many ways. So further starting structures brought those anions together, or moved one towards the empty site. The most promising new structures, if any, were also relaxed in r²SCAN, and count where it finds them clearly lower. A still lower one isn't ruled out.", "The remaining notes are on the crystal's structure and ground state.", "r²SCAN puts Cu's and Ag's filled d levels too high, so such a compound's gap is typically 0.6 to 1.1 eV too narrow, and can close."], "caution": "Some of these results are doubtful; see the notes after them.", "values": {"host_band_gap_eV": 2.33, "stable_charges": [0, -1, -2], "further_charges_may_be_stable": true, "transition_levels": [{"charges": "0/-1", "above_valence_band_eV": null, "below_conduction_band_eV": null}, {"charges": "-1/-2", "above_valence_band_eV": 0.4, "below_conduction_band_eV": 1.93}], "formation_energy_with_fermi_level_at_valence_band_top_eV": {"0": null, "-1": 2.38, "-2": 2.78}, "formation_energy_with_fermi_level_in_mid_gap_eV": 0.45, "growth_for_these_energies": {"favours_the_defect": "most", "chemical_potentials_from_elements_at_0_K_eV": {"Cd": -1.21}, "in_equilibrium_with": ["solid Cd₂SiS₄ from Alexandria", "solid Cu₃SiS₄ from Alexandria"]}, "opposite_growth": {"chemical_potentials_from_elements_at_0_K_eV": {"Cd": -0.57}, "in_equilibrium_with": ["elemental Cu", "solid Cu₄Si from our own calculations", "solid Cd₄SiS₆ from the Materials Project"], "adds_to_formation_energy_eV": 0.64}, "unpaired_electrons": {"-1": 1, "-2": 0}}, "structure": {"cell": {"a": 7.611, "b": 6.44, "c": 6.239}, "sites": [["Cu", "4b", 0.2484, 0.1752, 0], ["Cd", "2a", 0, 0.3468, 0.4969], ["Si", "2a", 0, 0.6809, 0.9934], ["S", "2a", 0, 0.359, 0.9042], ["S", "2a", 0, 0.7086, 0.3361], ["S", "4b", 0.2238, 0.8405, 0.8653]], "relaxed_in": "r²SCAN", "starting_structure": "a calculated one from the Materials Project"}, "ground_state": {"method": "r²SCAN", "program": "our DFT code", "energy_above_hull_meV_per_atom": 0, "magnetic_order": "none"}, "notes_on_the_results": {"notes": ["Aligned by the mean electrostatic potential, HSE06's valence-band top lies 0.75 eV below r²SCAN's, and its conduction-band bottom 0.14 eV above r²SCAN's, whose gap is 1.44 eV with the supercell's settings. Unless it is said below, a deep level stays put while those edges move, so its depth changes by that edge's shift.", "The level (0/−1) isn't given: a further hole may well be held like the one before it, but this method can't show how deeply. It isn't known whether the defect can turn positive. At a charge of −1 the hole has a wide orbital made of the band's own states, so that hole's energy is counted from the valence-band top, and moves with it from r²SCAN to HSE06.", "At a charge of −2, its 4 nearest S (at first 2.55 Å away) move about 0.15 Å inwards. At a charge of −1, with one unpaired electron, its 4 nearest S (at first 2.55 Å away) move about 0.15 Å inwards.", "At a charge of 0 it or the atoms near it can rearrange, but the best such structure that was found misses being stable by 0.24 eV where it comes nearest: its 4 nearest S (at first 2.55 Å away) move by 0.1 to 0.6 Å inwards, and two S have formed a bond of 2.34 Å.", "The following capture's numbers are only for information, and aren't settled, since a carrier has a wide orbital, which so small a cell confines. At a charge of −1 the defect can capture an electron from the conduction-band bottom, which frees 1.93 eV. The atoms then move, by 0.5 amu^½ Å in mass-weighted distance, and give 0.07 eV to phonons, so the emission peaks at 1.86 eV. Of that relaxation, 0.06 eV is the correction for the cell's size, mostly for the ions' polarisation beyond it. The motion and its forces are only those within the cell. They relax too little within the cell for the phonons' energy to be told from noise, but by a classical estimate the band is 0.14 eV wide at half its height at 300 K. The two states' parabolas cross 12.7 eV up, which is the classical barrier to capture without light. Any error in HSE06's gap passes into these energies.", "These further numbers aren't settled. By r²SCAN's own states, at +2, +1, 0, −1 and −2, (0/−1) lies 0.11 eV inside the valence band. A carrier in a wide orbital is counted from its band edge there, and moves with it from r²SCAN to HSE06. The energy of so spread a hole depends on the cell. At its one k-point, the perfect crystal's highest filled level lies 0.13 eV below the valence-band top.", "With the Fermi level at the conduction-band bottom, Cu on Cd's site and a distant vacancy of Cu together cost 0.7 eV less, so there this vacancy may turn into such a pair.", "These numbers aren't settled, and are only for information. With the Fermi level at the valence-band top, the formation energy came out at 2.25 eV or less at a charge of 0. A bound isn't a run's energy, but that of the next charge with a weakly bound carrier added.", "With the Fermi level at the valence-band top, the formation energy is 2.98 eV at a charge of +2 and 3.65 eV at +1. By these runs those charges are never stable, and in a larger cell the defect may not keep them.", "With the Fermi level less than 0.94 eV below the conduction-band bottom its energy is below zero, so it would form until it had pushed the Fermi level back."]}, "run_times": {"this_property": ["Our DFT code, r²SCAN single point (16 atoms, 36 k-points): 34 s on 4 vCPUs (Intel Xeon).", "Our DFT code, HSE06 single point with band energies (16 atoms, 54 k-points, bands at 1 k-point): 2.4 min on 16 vCPUs (Intel Xeon).", "Our DFT code, r²SCAN single point with band energies (16 atoms, 64 k-points, bands at 4 k-points): 17 s on 4 vCPUs (AMD EPYC).", "Our DFT code, r²SCAN DFPT Γ-point phonons, permittivity and Born charges with their ground state (16 atoms, 72 k-points, further k-points of its own for the field's response): 86 s on 16 vCPUs (AMD EPYC).", "pydefect, finite-size charge corrections, 22 runs: 2 to 3 s each on 4 vCPUs, summing to 49 s.", "Its runs, timed or not, include those on the perfect crystal, and any on an element, but not those behind its hull of competing phases."]}}